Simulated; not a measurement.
{"what": "the Si 2p and O 1s XPS lines at a defect", "defect": "a vacancy of O", "place": "1.6 Å into the amorphous SiO₂ from interface 2, the first interface of SiO₂ with HfO₂", "stack": "HfO₂/SiO₂ on Si(001)", "series": ["XPS lines: the O vacancy in a stack of HfO₂/SiO₂ on Si(001), by its depth at interface 2, the first interface of SiO₂ with HfO₂"], "model": "The clean cell has 289 atoms and is 10.9 × 10.9 Å in the plane. It repeats 16 Å of Si, 6 Å of amorphous SiO₂, 10 Å of amorphous HfO₂ and 6 Å of amorphous SiO₂, with no vacuum. The cell is a periodic stack of 16 Å of Si(001), at its own r²SCAN lattice in the plane, and 10 Å of amorphous HfO₂, of about 9.5 g/cm³, with 6 Å of amorphous SiO₂ between them on each side. The channel's two faces have 24 Si–O and 4 Si–H bonds, and 2 Si–Si between their own atoms. The film has just enough oxygen to close every shell. The learned potentials NEP89 and PET-MAD melted the film and cooled it over about 160 ps, with restraints that kept the faces' chosen bonds, the layers and a small dipole, and kept it from crystallising. It was chosen from several such quenches for a clean gap and a weak field in the channel, in r²SCAN. r²SCAN made and undid 24 defects in it, to let it settle, and relaxed its atoms and its period. A real interface has many local structures, and this is only one model.", "method": "XPS binding energies by ΔSCF in VASP 6.6.1, with plane waves to 420 eV and PAW potentials, in the screened hybrid HSE06, the meta-GGA r²SCAN and the GGA PBEsol, each self-consistent. A binding energy is the total energy with one core electron taken from one atom, less the ground state's, with the atoms held. The valence electrons relax about the hole. The hole is spherical and has no spin, and the other core electrons are frozen, so there are no multiplets, spin–orbit splittings, satellites or widths. The structures were relaxed beforehand in our DFT code's HSE06. The runs have the one k-point (¼, ¼, ¼). The electron leaves the cell, and the hole's periodic images are removed by this study's own solution of Komsa and Pasquarello's model, with the layers' calculated optical permittivities. That leaves a lone hole at its nearest interface, with the thick layer on each side going on for ever, and with any layer of under 8.5 Å between them as it is. No layer has free carriers. The defect has the lowest form that a search found near its site, from starts that were built by rule or proposed by learned potentials. It's named as it was built, and its bonds show what it became. Only a few of the added and near atoms have a hole. Most near ones were picked for a bond to an added atom or for the largest change of their potential in our DFT code, so they aren't typical. Each charge has the spin that a search for lower electronic states found in our DFT code, and keeps it with the hole. Of the charges that stayed at the defect, those given are up to three that HSE06 has lowest as the Fermi level crosses the gap of Si, with the one at its top, and the neutral one of a bare O vacancy. None under −4 was tried, and those over +4 only for some impurities and added protons. The defect's own images are removed by that model too, with static permittivities, and its cell is lined up with the clean stack at the far atoms. The PAW files are H, Hf_sv_GW, O and Si_GW. VASP's warning from BRMIX comes once, as a charged cell's run starts from neutral atoms' densities, and is harmless there. Where mixing didn't settle, a run went on by direct minimisation, and any error from FEXCP is that first try's.", "known_errors": "Against measurements, this study's HSE06 values (r²SCAN's at metals) were off on average by 0.32 eV (28.4%) in 55 shifts of atoms at interfaces or defects (with the right sign in 50 of the 51 of 0.3 eV or more), 0.33 eV (12.1%) in 16 shifts between layers (with the right sign in 16 of the 16 of 0.3 eV or more) and 0.42 eV (42% of a typical shift of 1 eV) in 38 lines counted from another element's or from a metal's Fermi level. Our marks are 25% with nine right signs in ten for each of the first two groups, and 0.5 eV for the third. By those, the first misses. Without GeO₂'s values, whose miss led us to change Ge's PAW file, the first group was 0.29 eV (26.6%) off, and the first misses. 49 more measured values have no calculated one. A measured peak's assignment to a bonding is itself often inferred, and some were measured on another shell, as Ga's and Ge's 3d. Of the shifts in the first two groups, Si's 36 were 0.20 eV (10.8%) off; O's 12 were 0.50 eV (32.1%) off. As a test of the frozen core, HSE06's shifts between gas molecules were set against all-electron ΔSCF in PySCF: Si 2p was, on average over 5 shifts, 0.26 eV (12%) too large; O 1s was, on average over 15 shifts, 0.02 eV (1%) off. In r²SCAN, a cell of twice the area moved six shifts in three clean stacks by up to 0.04 eV (4% of a shift of 1 eV), and a 4 × 4 mesh of k-points by up to 0.01. A shift between two layers includes this model's interface dipole. Its error can only be judged from the band offsets, which have the functional's own error too. In our DFT code's HSE06 its barrier for holes from Si into amorphous SiO₂, as a mean over its interfaces, is 0.61 eV (14%) under the median of 4 laboratories' measurements. In our DFT code's HSE06 its barrier for holes from amorphous HfO₂ into amorphous SiO₂, as a mean over its interfaces, is 0.54 eV (53%) under the median of 2 laboratories' measurements. Over this study's defects the size checks average 0.02, 0.03 and 0.07 eV at charges 0, ±1 and ±2 (about 9, 3 and 6% of the initial-state changes), though far-reaching forms have none. At ±3 and ±4, where few have one, the correction for the defect's images averages 0.4 eV (25%). No higher charge has one, so those are the least sure. ", "notes": ["A hole and its periodic images can pull an empty level under the filled ones, and the lowest state then has electrons in that level, which sudden photoemission need not put there. Where that happened or was likely, or the run didn't settle, the value is instead that of the state which direct minimisation reaches from the ground state's orbitals, with no empty bands, of which VASP warns. That is so in PBEsol for O212 in the clean stack, O142 in the clean stack and Si138 in charge 0, and in r²SCAN and PBEsol for O247 in the clean stack and Si189 in charge 0."], "conventions": "A shift is positive where the binding energy is higher, and counts from a layer's mean line in the clean stack: Si 2p from that of the Si and O 1s from that of the amorphous SiO₂ between interfaces 1 and 2. A mean line is that of the layer's regular inner atoms, with their mean initial state and the mean screening of up to three of them. A shift's initial-state part is that of the core's Kohn–Sham level in the ground state, and its final-state part is the rest, which comes from how the hole is screened. Each binding energy is calculated as a difference from the same line in a gas, and put on an absolute scale by the measured Si 2p at 107.3 eV in SiH₄ (as given in Ozaki, arXiv:1607.05544, 2016) and O 1s at 539.9 eV in H₂O (as given in Huang, J. Chem. Theory Comput., 20, 7990, 2024). A shift uses no measured value. The valence edge of Si is its bulk's, at the layer's middle in the clean stack, in each functional's own bands, and a crystal's includes spin–orbit coupling. Its distance from this cell's last filled level is our DFT code's, with r²SCAN's for PBEsol. A measurement from the Fermi level is higher by that level's height over the edge. An IAO charge is an atom's charge in our DFT code's intrinsic atomic orbitals, in HSE06, without the hole. Atoms keep their numbers in the clean stack. A depth counts from the plane that divides two layers, which an interface's own atoms can lie on either side of. Interface 1 is the upper (001) face of Si under SiO₂. Interface 2 is the first interface of SiO₂ with HfO₂. Interface 3 is the second interface of SiO₂ with HfO₂. Interface 4 is the lower (001) face of Si under SiO₂. Added atoms follow the last. A change is an atom's binding energy with the defect, less its own in the clean stack. Places in Å count from the defect's centre, with z across the layers. A size check is what a cell of twice the area, relaxed again, would add to a line's initial-state part, going by the potential at that atom in our DFT code's HSE06. The values don't include it.", "mean_lines_of_the_clean_stack": [{"line": "Si 2p", "layer": "Si", "inner_atoms": 64, "of_which_a_hole_counts_in_the_mean": 1, "shift_eV": "the zero", "Si 2p binding energy from the valence edge of Si, eV": {"HSE06": 99.13, "r²SCAN": 99.28, "PBEsol": 99.59}, "standard_deviation_of_their_initial_state_shifts_in_PBEsol_eV": 0.07, "slope_of_the_layer's_initial_state_shifts_along_z_in_PBEsol_eV_per_nm": 0.03, "part of the line that is screening by the other layers, in the continuum model, eV": 0.02}, {"line": "Si 2p", "layer": "amorphous SiO₂ between interfaces 1 and 2", "inner_atoms": 9, "of_which_a_hole_counts_in_the_mean": 3, "shift_eV": {"HSE06": 3.74, "r²SCAN": 3.83, "PBEsol": 3.45}, "Si 2p binding energy from the valence edge of Si, eV": {"HSE06": 102.87, "r²SCAN": 103.11, "PBEsol": 103.04}, "standard_deviation_of_their_initial_state_shifts_in_PBEsol_eV": 0.21, "slope_of_the_layer's_initial_state_shifts_along_z_in_PBEsol_eV_per_nm": -0.34, "part of the line that is screening by the other layers, in the continuum model, eV": -0.54}, {"line": "O 1s", "layer": "amorphous SiO₂ between interfaces 1 and 2", "inner_atoms": 14, "of_which_a_hole_counts_in_the_mean": 3, "shift_eV": "the zero", "O 1s binding energy from the valence edge of Si, eV": {"HSE06": 531.96, "r²SCAN": 532.28, "PBEsol": 532.44}, "standard_deviation_of_their_initial_state_shifts_in_PBEsol_eV": 0.16, "slope_of_the_layer's_initial_state_shifts_along_z_in_PBEsol_eV_per_nm": -0.34, "part of the line that is screening by the other layers, in the continuum model, eV": -0.54}, {"line": "O 1s", "layer": "amorphous HfO₂", "inner_atoms": 27, "of_which_a_hole_counts_in_the_mean": 3, "shift_eV": {"HSE06": -1.33, "r²SCAN": -1.4, "PBEsol": -1.32}, "O 1s binding energy from the valence edge of Si, eV": {"HSE06": 530.63, "r²SCAN": 530.88, "PBEsol": 531.12}, "standard_deviation_of_their_initial_state_shifts_in_PBEsol_eV": 0.23, "slope_of_the_layer's_initial_state_shifts_along_z_in_PBEsol_eV_per_nm": 0.02, "part of the line that is screening by the other layers, in the continuum model, eV": 0.01}, {"line": "Si 2p", "layer": "amorphous SiO₂ between interfaces 3 and 4", "inner_atoms": 8, "of_which_a_hole_counts_in_the_mean": 3, "shift_eV": {"HSE06": 3.92, "r²SCAN": 4.01, "PBEsol": 3.61}, "Si 2p binding energy from the valence edge of Si, eV": {"HSE06": 103.06, "r²SCAN": 103.29, "PBEsol": 103.2}, "standard_deviation_of_their_initial_state_shifts_in_PBEsol_eV": 0.54, "slope_of_the_layer's_initial_state_shifts_along_z_in_PBEsol_eV_per_nm": -0.11, "part of the line that is screening by the other layers, in the continuum model, eV": -0.56}, {"line": "O 1s", "layer": "amorphous SiO₂ between interfaces 3 and 4", "inner_atoms": 16, "of_which_a_hole_counts_in_the_mean": 3, "shift_eV": {"HSE06": 0.06, "r²SCAN": 0.05, "PBEsol": 0.03}, "O 1s binding energy from the valence edge of Si, eV": {"HSE06": 532.02, "r²SCAN": 532.33, "PBEsol": 532.47}, "standard_deviation_of_their_initial_state_shifts_in_PBEsol_eV": 0.33, "slope_of_the_layer's_initial_state_shifts_along_z_in_PBEsol_eV_per_nm": -0.11, "part of the line that is screening by the other layers, in the continuum model, eV": -0.53}], "the_same_atoms_in_the_clean_stack": [{"atom": "Si189", "place": "1.0 Å into the amorphous SiO₂ from interface 2", "bonds_angstrom": {"O156": 1.595, "O262": 1.602, "O121": 1.621, "O259": 1.658}, "iao_charge": 1.79, "Si 2p shift, eV": {"HSE06": 3.67, "r²SCAN": 3.74, "PBEsol": 3.37}, "parts_of_PBEsol's_shift_eV": {"initial_state": 1.39, "final_state": 1.98}}, {"atom": "Si138", "place": "1.8 Å into the amorphous SiO₂ from interface 2", "bonds_angstrom": {"O289": 1.603, "O164": 1.606, "O262": 1.631, "O201": 1.635}, "iao_charge": 1.8, "Si 2p shift, eV": {"HSE06": 3.39, "r²SCAN": 3.48, "PBEsol": 3.12}, "parts_of_PBEsol's_shift_eV": {"initial_state": 1.12, "final_state": 2.0}}, {"atom": "O163", "place": "0.4 Å into the amorphous SiO₂ from interface 2", "bonds_angstrom": {"Si269": 1.555, "Hf216": 1.974}, "bond_angles_degrees": [139], "iao_charge": -0.85, "O 1s shift, eV": {"HSE06": -1.4, "r²SCAN": -1.44, "PBEsol": -1.35}, "parts_of_PBEsol's_shift_eV": {"initial_state": -0.95, "final_state": -0.4}}], "with_the_defect": [{"charge": "0", "net_spin_moment_mu_B": 0, "Fermi levels at which our DFT code's HSE06 has it lowest of the charges that stayed at the defect, in eV over the valence edge of Si where that layer comes nearest, in a gap of 1.13 eV": [0.0, 1.13], "place": "1.6 Å into the amorphous SiO₂ from interface 2", "new_bonds_angstrom": {"Si138–Si189": 2.38, "O163–Si189": 1.7}, "broken_bonds_angstrom": {"Si189–O259": 3.17}, "atoms_with_a_hole": [{"atom": "Si189", "which": "1.1 Å from the defect's centre", "place": "1.2 Å into the amorphous SiO₂ from interface 2", "bonds_angstrom": {"O156": 1.61, "O121": 1.635, "O163": 1.704, "Si138": 2.38}, "iao_charge": 1.29, "Si 2p shift, eV": {"HSE06": 3.29, "r²SCAN": 3.31, "PBEsol": 3.03}, "parts_of_PBEsol's_shift_eV": {"initial_state": 1.43, "final_state": 1.6}, "change_eV": {"HSE06": -0.38, "r²SCAN": -0.43, "PBEsol": -0.34}, "parts_of_PBEsol's_change_eV": {"initial_state": 0.04, "final_state": -0.38}, "size_check_eV": 0.0}, {"atom": "Si138", "which": "1.3 Å from the defect's centre", "place": "1.7 Å into the amorphous SiO₂ from interface 2", "bonds_angstrom": {"O289": 1.606, "O164": 1.609, "O201": 1.649, "Si189": 2.38}, "iao_charge": 1.42, "Si 2p shift, eV": {"HSE06": 3.0, "r²SCAN": 3.02, "PBEsol": 2.74}, "parts_of_PBEsol's_shift_eV": {"initial_state": 1.1, "final_state": 1.64}, "change_eV": {"HSE06": -0.39, "r²SCAN": -0.46, "PBEsol": -0.38}, "parts_of_PBEsol's_change_eV": {"initial_state": -0.02, "final_state": -0.36}, "size_check_eV": -0.03}, {"atom": "O163", "which": "2.5 Å from the defect's centre", "place": "0.9 Å into the amorphous SiO₂ from interface 2", "bonds_angstrom": {"Si269": 1.625, "Si189": 1.704, "Hf216": 2.417}, "bond_angles_degrees": [97, 117, 121], "iao_charge": -0.88, "O 1s shift, eV": {"HSE06": 0.61, "r²SCAN": 0.55, "PBEsol": 0.54}, "parts_of_PBEsol's_shift_eV": {"initial_state": 0.89, "final_state": -0.35}, "change_eV": {"HSE06": 2.01, "r²SCAN": 1.99, "PBEsol": 1.89}, "parts_of_PBEsol's_change_eV": {"initial_state": 1.84, "final_state": 0.05}, "size_check_eV": 0.04}], "near_atoms_angstrom": {"Si189": [0.95, -0.38, 0.39], "Si138": [-1.33, 0.09, -0.12], "O156": [2.02, 0.24, -0.64], "O289": [-1.22, 1.06, -1.4], "O164": [-1.78, 0.76, 1.27], "O121": [1.44, -0.08, 1.91], "O163": [1.25, -2.03, 0.68], "O201": [-2.4, -1.11, -0.47], "O252": [-1.2, -2.48, 1.52], "Si269": [0.04, -3.13, 0.63], "O259": [1.07, 2.48, 1.74], "Si251": [-1.14, 2.35, -2.35], "O242": [-0.18, -3.47, -0.93], "Si254": [3.64, 0.29, -0.91], "O237": [0.16, 3.23, -1.94], "Hf253": [1.23, 1.43, 3.38], "Hf140": [-3.17, -2.27, 0.92]}, "PBEsol's initial-state changes of the near atoms' lines, with no hole, eV": {"Si189 2p": 0.04, "Si138 2p": -0.02, "O156 1s": 0.21, "O289 1s": 0.16, "O164 1s": 0.21, "O121 1s": 0.22, "O163 1s": 1.84, "O201 1s": 0.09, "O252 1s": 0.19, "Si269 2p": 0.67, "O259 1s": -1.36, "Si251 2p": 0.06, "O242 1s": 0.24, "Si254 2p": 0.2, "O237 1s": -0.08, "Hf253 4f": -0.44, "Hf140 4f": 0.14}}], "agreement_of_the_functionals_on_the_changes": {"margin": 0.1, "all methods": {"on_each_atom's_sign": {"agree": 3, "disagree": 0}, "on_each_pair's_order": {"agree": 2, "disagree": 0, "too_close_to_tell": 1}}, "r²SCAN against HSE06": {"on_each_atom's_sign": {"agree": 3, "disagree": 0}, "on_each_pair's_order": {"agree": 2, "disagree": 0, "too_close_to_tell": 1}, "mean_difference": -0.0467, "mean_absolute_difference_as_percent_of_the_mean_size": 5.0, "mean_absolute_difference_in_changes_between_atoms_as_percent_of_their_mean_size": 2.1}, "PBEsol against HSE06": {"on_each_atom's_sign": {"agree": 3, "disagree": 0}, "on_each_pair's_order": {"agree": 2, "disagree": 0, "too_close_to_tell": 1}, "mean_difference": -0.0233, "mean_absolute_difference_as_percent_of_the_mean_size": 6.1, "mean_absolute_difference_in_changes_between_atoms_as_percent_of_their_mean_size": 6.7}}, "median minutes for one hole on 32 CPUs, with each functional starting from the last one's orbitals": {"PBEsol": 8.7, "r²SCAN": 9.7, "HSE06": 66.8}, "run_times": ["single points of the ground state in VASP, in PBEsol, then r²SCAN, then HSE06, 2 runs (288 to 289 atoms): 4,822 to 8,239 s each on 32 vCPUs (AMD EPYC).", "single points with a core hole in VASP, in PBEsol, then r²SCAN, then HSE06, 22 runs (288 to 289 atoms): 2,892 to 15,198 s each on 32 vCPUs (AMD EPYC, Intel Xeon).", "single points with a core hole and no empty bands in VASP, from PBEsol's ground state, in PBEsol, 3 runs (288 to 289 atoms): 445 to 502 s each on 32 vCPUs (AMD EPYC, Intel Xeon).", "single points with a core hole and no empty bands in VASP, from PBEsol's ground state, in PBEsol, then r²SCAN, 2 runs (288 to 289 atoms): 1,082 to 1,140 s each on 32 vCPUs (AMD EPYC)."]}